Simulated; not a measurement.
{"material": "amorphous Ti₀.₉Ba₀.₁O₁.₉ on GaN", "family": "amorphous insulators on GaN and silicon carbide", "design": {"channel": "GaN", "host": "Ti", "guest": "Ba", "share": 0.1, "nitrogen": 0}, "what": "one periodic stack of amorphous Ti₀.₉Ba₀.₁O₁.₉ and GaN(0001), with two interfaces", "formula": "Ba4Ga120Ti34H18N120O81", "method": "Quenched from the melt with the learned potential PET-MAD, and partly relaxed in r²SCAN with the channel's inner planes held. The barriers use this stack's line-up, HSE06 edges for the channel, and dielectric-dependent PBE0 edges for the vibrating glass. The channel is two mirrored halves, whose backs are capped with hydrogen and face each other across a gap.", "check_against_measurements": {"summary": "Barriers for holes were compared with 18 photoemission values from three groups, mostly of simple oxides on GaN. A change of insulator within one group's values was 0.63 eV off, against 1.03 eV for predicting no change, but among the metal oxides alone it was hardly better than predicting no change. Barriers for electrons failed the same check (1.6 eV off, no better than no change), and oxynitrides, the interface's own dipole and the other properties are unchecked.", "properties": {"barrier for holes": {"bar": "missed, with an error in a change of 0.63 eV, where 0.5 was allowed and predicting no change gives 1.03", "least_change_taken_as_resolved": "0.65 eV"}}, "failed": {"barrier for electrons": "an error in a change of 1.63 eV, against a bar of 0.50 and 1.60 for predicting no change"}}, "known_limit": "Against 12 measured cases on GaN and SiC, ten of this method's conduction edges were within about 0.8 eV, as often high as low. MgO's was about 3 eV too low, and that of an oxide of Al and Ti 1.5 eV too high. So a change in the barrier for electrons between insulators was no better than predicting none.", "caveats": ["By our own rule, a cell is partly crystallised if its cations' strongest Bragg peak is over half a perfect crystal's. Glassy ones have 0.15 to 0.4 of it, and some lie between.", "The hybrid's gaps of these glasses can miss those of real films by about 2 eV either way. Silica's is 9.9 eV against a measured 8.9 (Afanas'ev and Stesmans, 2000), and MgO's barriers on GaN are 2.3 eV for holes and 0.1 for electrons, against a measured 1.2 and 2.8 (Supardan and colleagues, 2019)."], "against_photoemission": "This very pair wasn't compared. In the check's TiO₂ on GaN, the insulator's conduction edge over the channel's valence edge is 0.53 eV above one group's measured value, and the barrier for holes is 0.34 eV above one group's measured value. This design may miss by another amount.", "quench_ps": 13.8, "partly_crystallised": false, "strongest_bragg_peak_of_the_cations": 0.247, "barriers_ev": {"electrons": 0.965, "holes": 0.722}, "r2scan_gap_at_one_k_point_ev": 2.401, "largest_force_left_ev_angstrom": 0.118, "structure_from_learned_potential": {"lattice_angstrom": [[9.567, 5.524, 0.0], [-9.567, 5.524, 0.0], [0.0, 0.0, 45.896]], "sites_fractional": [["Ga", 0.9994, 0.5002, 0.6095], ["Ga", 0.1617, 0.8312, 0.6105], ["Ga", 0.0006, 0.0008, 0.6128], ["Ga", 0.1624, 0.3327, 0.6121], ["Ga", 0.3332, 0.6661, 0.6127], ["Ga", 0.3323, 0.1669, 0.6042], ["Ga", 0.4997, 0.5091, 0.6098], ["Ga", 0.6718, 0.8354, 0.6117], ["Ga", 0.499, 0.0025, 0.6101], ["Ga", 0.6631, 0.335, 0.6136], ["Ga", 0.8344, 0.6686, 0.6117], ["Ga", 0.83, 0.1707, 0.6105], ["N", 0.1696, 0.6692, 0.5966], ["N", 0.3288, 0.9981, 0.5966], ["N", 0.1651, 0.1668, 0.5972], ["N", 0.3267, 0.4986, 0.5972], ["N", 0.5013, 0.8336, 0.5988], ["N", 0.4985, 0.3381, 0.5981], ["N", 0.6714, 0.6708, 0.5963], ["N", 0.8379, 0.0064, 0.5975], ["N", 0.6627, 0.1712, 0.5961], ["N", 0.8291, 0.4985, 0.5982], ["N", 0.999, 0.8359, 0.5968], ["N", 0.9992, 0.3334, 0.5967], ["Ga", 0.1677, 0.667, 0.5546], ["Ga", 0.3326, 0.998, 0.5537], ["Ga", 0.1643, 0.1664, 0.5542], ["Ga", 0.3316, 0.4998, 0.5549], ["Ga", 0.5002, 0.8326, 0.5554], ["Ga", 0.5021, 0.3357, 0.5543], ["Ga", 0.6684, 0.6682, 0.5545], ["Ga", 0.8343, 0.001, 0.5551], ["Ga", 0.6667, 0.1679, 0.5545], ["Ga", 0.8324, 0.4997, 0.5553], ["Ga", 0.9996, 0.8338, 0.5548], ["Ga", 0.9999, 0.3331, 0.5546], ["N", 0.0, 0.5, 0.5408], ["N", 0.1667, 0.8333, 0.5408], ["N", 0.0, 0.0, 0.5408], ["N", 0.1667, 0.3333, 0.5408], ["N", 0.3333, 0.6667, 0.5408], ["N", 0.3333, 0.1667, 0.5408], ["N", 0.5, 0.5, 0.5408], ["N", 0.6667, 0.8333, 0.5408], ["N", 0.5, 0.0, 0.5408], ["N", 0.6667, 0.3333, 0.5408], ["N", 0.8333, 0.6667, 0.5408], ["N", 0.8333, 0.1667, 0.5408], ["Ga", 0.0, 0.5, 0.4982], ["Ga", 0.1667, 0.8333, 0.4982], ["Ga", 0.0, 0.0, 0.4982], ["Ga", 0.1667, 0.3333, 0.4982], ["Ga", 0.3333, 0.6667, 0.4982], ["Ga", 0.3333, 0.1667, 0.4982], ["Ga", 0.5, 0.5, 0.4982], ["Ga", 0.6667, 0.8333, 0.4982], ["Ga", 0.5, 0.0, 0.4982], ["Ga", 0.6667, 0.3333, 0.4982], ["Ga", 0.8333, 0.6667, 0.4982], ["Ga", 0.8333, 0.1667, 0.4982], ["N", 0.1667, 0.6667, 0.4842], ["N", 0.3333, 1.0, 0.4842], ["N", 0.1667, 0.1667, 0.4842], ["N", 0.3333, 0.5, 0.4842], ["N", 0.5, 0.8333, 0.4842], ["N", 0.5, 0.3333, 0.4842], ["N", 0.6667, 0.6667, 0.4842], ["N", 0.8333, 1.0, 0.4842], ["N", 0.6667, 0.1667, 0.4842], ["N", 0.8333, 0.5, 0.4842], ["N", 0.0, 0.8333, 0.4842], ["N", 1.0, 0.3333, 0.4842], ["Ga", 0.1667, 0.6667, 0.4416], ["Ga", 0.3333, 1.0, 0.4416], ["Ga", 0.1667, 0.1667, 0.4416], ["Ga", 0.3333, 0.5, 0.4416], ["Ga", 0.5, 0.8333, 0.4416], ["Ga", 0.5, 0.3333, 0.4416], ["Ga", 0.6667, 0.6667, 0.4416], ["Ga", 0.8333, 1.0, 0.4416], ["Ga", 0.6667, 0.1667, 0.4416], ["Ga", 0.8333, 0.5, 0.4416], ["Ga", 0.0, 0.8333, 0.4416], ["Ga", 1.0, 0.3333, 0.4416], ["N", 0.0, 0.5, 0.4276], ["N", 0.1667, 0.8333, 0.4276], ["N", 0.0, 0.0, 0.4276], ["N", 0.1667, 0.3333, 0.4276], ["N", 0.3333, 0.6667, 0.4276], ["N", 0.3333, 0.1667, 0.4276], ["N", 0.5, 0.5, 0.4276], ["N", 0.6667, 0.8333, 0.4276], ["N", 0.5, 0.0, 0.4276], ["N", 0.6667, 0.3333, 0.4276], ["N", 0.8333, 0.6667, 0.4276], ["N", 0.8333, 0.1667, 0.4276], ["Ga", 0.0, 0.5, 0.385], ["Ga", 0.1667, 0.8333, 0.385], ["Ga", 0.0, 0.0, 0.385], ["Ga", 0.1667, 0.3333, 0.385], ["Ga", 0.3333, 0.6667, 0.385], ["Ga", 0.3333, 0.1667, 0.385], ["Ga", 0.5, 0.5, 0.385], ["Ga", 0.6667, 0.8333, 0.385], ["Ga", 0.5, 0.0, 0.385], ["Ga", 0.6667, 0.3333, 0.385], ["Ga", 0.8333, 0.6667, 0.385], ["Ga", 0.8333, 0.1667, 0.385], ["N", 0.1667, 0.6667, 0.371], ["N", 0.3333, 1.0, 0.371], ["N", 0.1667, 0.1667, 0.371], ["N", 0.3333, 0.5, 0.371], ["N", 0.5, 0.8333, 0.371], ["N", 0.5, 0.3333, 0.371], ["N", 0.6667, 0.6667, 0.371], ["N", 0.8333, 1.0, 0.371], ["N", 0.6667, 0.1667, 0.371], ["N", 0.8333, 0.5, 0.371], ["N", 0.0, 0.8333, 0.371], ["N", 1.0, 0.3333, 0.371], ["H", 0.3333, 1.0, 0.3488], ["H", 0.1667, 0.1667, 0.3488], ["H", 0.3333, 0.5, 0.3488], ["H", 0.5, 0.8333, 0.3488], ["H", 0.6667, 0.6667, 0.3488], ["H", 0.6667, 0.1667, 0.3488], ["H", 0.8333, 0.5, 0.3488], ["H", 0.0, 0.8333, 0.3488], ["H", 1.0, 0.3333, 0.3488], ["Ga", 0.0005, 0.5023, 0.0012], ["Ga", 0.1699, 0.8346, 0.0002], ["Ga", 0.9925, 0.9999, 0.9983], ["Ga", 0.1653, 0.3339, 0.9997], ["Ga", 0.3317, 0.6648, 0.0016], ["Ga", 0.3312, 0.1654, 0.0012], ["Ga", 0.4953, 0.4987, 0.0008], ["Ga", 0.6637, 0.8352, 0.0014], ["Ga", 0.5014, 0.0036, 0.0005], ["Ga", 0.6623, 0.3336, 0.002], ["Ga", 0.8316, 0.6648, 0.9986], ["Ga", 0.8302, 0.1667, 0.9999], ["N", 0.1661, 0.6677, 0.0149], ["N", 0.3332, 0.0008, 0.015], ["N", 0.1621, 0.1645, 0.0128], ["N", 0.3308, 0.4986, 0.0151], ["N", 0.4962, 0.8342, 0.0143], ["N", 0.4957, 0.3334, 0.0151], ["N", 0.6652, 0.6665, 0.0129], ["N", 0.8305, 0.0016, 0.015], ["N", 0.6668, 0.1691, 0.0149], ["N", 0.8319, 0.5, 0.0144], ["N", 0.9994, 0.8344, 0.0119], ["N", 0.9981, 0.3333, 0.0133], ["Ga", 0.1668, 0.6671, 0.057], ["Ga", 0.3336, 0.0, 0.0569], ["Ga", 0.1657, 0.1661, 0.056], ["Ga", 0.333, 0.4995, 0.057], ["Ga", 0.4995, 0.8337, 0.0568], ["Ga", 0.4993, 0.3332, 0.0571], ["Ga", 0.6668, 0.6665, 0.0562], ["Ga", 0.8335, 0.0007, 0.0568], ["Ga", 0.667, 0.1668, 0.0569], ["Ga", 0.8334, 0.5003, 0.0567], ["Ga", 0.0, 0.8338, 0.0555], ["Ga", 0.9997, 0.3331, 0.0562], ["N", 0.0, 0.5, 0.0705], ["N", 0.1667, 0.8333, 0.0705], ["N", 0.0, 0.0, 0.0705], ["N", 0.1667, 0.3333, 0.0705], ["N", 0.3333, 0.6667, 0.0705], ["N", 0.3333, 0.1667, 0.0705], ["N", 0.5, 0.5, 0.0705], ["N", 0.6667, 0.8333, 0.0705], ["N", 0.5, 0.0, 0.0705], ["N", 0.6667, 0.3333, 0.0705], ["N", 0.8333, 0.6667, 0.0705], ["N", 0.8333, 0.1667, 0.0705], ["Ga", 0.0, 0.5, 0.1132], ["Ga", 0.1667, 0.8333, 0.1132], ["Ga", 0.0, 0.0, 0.1132], ["Ga", 0.1667, 0.3333, 0.1132], ["Ga", 0.3333, 0.6667, 0.1132], ["Ga", 0.3333, 0.1667, 0.1132], ["Ga", 0.5, 0.5, 0.1132], ["Ga", 0.6667, 0.8333, 0.1132], ["Ga", 0.5, 0.0, 0.1132], ["Ga", 0.6667, 0.3333, 0.1132], ["Ga", 0.8333, 0.6667, 0.1132], ["Ga", 0.8333, 0.1667, 0.1132], ["N", 0.1667, 0.6667, 0.1271], ["N", 0.3333, 1.0, 0.1271], ["N", 0.1667, 0.1667, 0.1271], ["N", 0.3333, 0.5, 0.1271], ["N", 0.5, 0.8333, 0.1271], ["N", 0.5, 0.3333, 0.1271], ["N", 0.6667, 0.6667, 0.1271], ["N", 0.8333, 1.0, 0.1271], ["N", 0.6667, 0.1667, 0.1271], ["N", 0.8333, 0.5, 0.1271], ["N", 0.0, 0.8333, 0.1271], ["N", 1.0, 0.3333, 0.1271], ["Ga", 0.1667, 0.6667, 0.1698], ["Ga", 0.3333, 1.0, 0.1698], ["Ga", 0.1667, 0.1667, 0.1698], ["Ga", 0.3333, 0.5, 0.1698], ["Ga", 0.5, 0.8333, 0.1698], ["Ga", 0.5, 0.3333, 0.1698], ["Ga", 0.6667, 0.6667, 0.1698], ["Ga", 0.8333, 1.0, 0.1698], ["Ga", 0.6667, 0.1667, 0.1698], ["Ga", 0.8333, 0.5, 0.1698], ["Ga", 0.0, 0.8333, 0.1698], ["Ga", 1.0, 0.3333, 0.1698], ["N", 0.0, 0.5, 0.1837], ["N", 0.1667, 0.8333, 0.1837], ["N", 0.0, 0.0, 0.1837], ["N", 0.1667, 0.3333, 0.1837], ["N", 0.3333, 0.6667, 0.1837], ["N", 0.3333, 0.1667, 0.1837], ["N", 0.5, 0.5, 0.1837], ["N", 0.6667, 0.8333, 0.1837], ["N", 0.5, 0.0, 0.1837], ["N", 0.6667, 0.3333, 0.1837], ["N", 0.8333, 0.6667, 0.1837], ["N", 0.8333, 0.1667, 0.1837], ["Ga", 0.0, 0.5, 0.2264], ["Ga", 0.1667, 0.8333, 0.2264], ["Ga", 0.0, 0.0, 0.2264], ["Ga", 0.1667, 0.3333, 0.2264], ["Ga", 0.3333, 0.6667, 0.2264], ["Ga", 0.3333, 0.1667, 0.2264], ["Ga", 0.5, 0.5, 0.2264], ["Ga", 0.6667, 0.8333, 0.2264], ["Ga", 0.5, 0.0, 0.2264], ["Ga", 0.6667, 0.3333, 0.2264], ["Ga", 0.8333, 0.6667, 0.2264], ["Ga", 0.8333, 0.1667, 0.2264], ["N", 0.1667, 0.6667, 0.2403], ["N", 0.3333, 1.0, 0.2403], ["N", 0.1667, 0.1667, 0.2403], ["N", 0.3333, 0.5, 0.2403], ["N", 0.5, 0.8333, 0.2403], ["N", 0.5, 0.3333, 0.2403], ["N", 0.6667, 0.6667, 0.2403], ["N", 0.8333, 1.0, 0.2403], ["N", 0.6667, 0.1667, 0.2403], ["N", 0.8333, 0.5, 0.2403], ["N", 0.0, 0.8333, 0.2403], ["N", 1.0, 0.3333, 0.2403], ["H", 0.3333, 1.0, 0.2625], ["H", 0.1667, 0.1667, 0.2625], ["H", 0.3333, 0.5, 0.2625], ["H", 0.5, 0.8333, 0.2625], ["H", 0.6667, 0.6667, 0.2625], ["H", 0.6667, 0.1667, 0.2625], ["H", 0.8333, 0.5, 0.2625], ["H", 0.0, 0.8333, 0.2625], ["H", 1.0, 0.3333, 0.2625], ["O", 0.5778, 0.7381, 0.697], ["O", 0.6481, 0.2428, 0.7037], ["O", 0.3956, 0.4673, 0.7528], ["Ti", 0.3941, 0.6383, 0.751], ["O", 0.6641, 0.041, 0.9136], ["Ti", 0.2169, 0.6817, 0.936], ["O", 0.4795, 0.6442, 0.9098], ["O", 0.7167, 0.8489, 0.908], ["Ti", 0.3524, 0.0139, 0.9397], ["O", 0.9332, 0.3537, 0.7375], ["O", 0.3432, 0.1553, 0.9607], ["O", 0.2317, 0.9936, 0.909], ["Ti", 0.533, 0.8372, 0.9031], ["O", 0.9458, 1.0, 0.9596], ["Ti", 0.4918, 0.8957, 0.8282], ["O", 0.034, 0.5895, 0.7984], ["Ti", 0.5717, 0.3046, 0.7665], ["O", 0.6116, 0.4725, 0.9118], ["Ti", 0.0487, 0.8484, 0.898], ["O", 0.8593, 0.688, 0.6512], ["Ti", 0.7769, 0.6717, 0.735], ["O", 0.7476, 0.0445, 0.7419], ["O", 0.2369, 0.1512, 0.8607], ["O", 0.6288, 0.8984, 0.8053], ["O", 0.0492, 0.8181, 0.8596], ["O", 0.3202, 0.6367, 0.9617], ["O", 0.5104, 0.8434, 0.8646], ["Ti", 0.7955, 0.2214, 0.7582], ["O", 0.2102, 0.0026, 0.7572], ["O", 0.5167, 0.0423, 0.961], ["O", 0.8773, 0.9123, 0.8399], ["O", 0.1486, 0.2961, 0.6511], ["O", 0.8023, 0.1998, 0.6484], ["O", 0.7619, 0.3486, 0.7855], ["Ti", 0.1147, 0.4706, 0.7255], ["Ti", 0.6523, 0.6522, 0.8996], ["Ti", 0.8908, 0.546, 0.9369], ["O", 0.0883, 0.8368, 0.7031], ["O", 0.0491, 0.6768, 0.9147], ["O", 0.317, 0.5805, 0.7123], ["Ti", 0.4378, 0.6056, 0.6785], ["O", 0.1761, 0.3511, 0.9597], ["Ti", 0.2284, 0.994, 0.7207], ["O", 0.8437, 0.1618, 0.8442], ["O", 0.1185, 0.2824, 0.8804], ["O", 0.7264, 0.5324, 0.7069], ["Ti", 0.7413, 0.2224, 0.8227], ["Ti", 0.7416, 0.9125, 0.6869], ["O", 0.4647, 0.4679, 0.9607], ["Ti", 0.8516, 0.7485, 0.8514], ["O", 0.4416, 0.431, 0.6909], ["Ti", 0.2029, 0.3196, 0.8437], ["O", 0.6837, 0.5034, 0.7642], ["O", 0.0863, 0.5864, 0.7038], ["Ti", 0.1735, 0.1583, 0.8953], ["Ba", 0.5164, 0.2894, 0.8641], ["O", 0.1701, 0.4702, 0.8299], ["O", 0.8501, 0.7143, 0.895], ["Ti", 0.7958, 0.982, 0.9402], ["Ti", 0.9758, 0.8309, 0.6734], ["O", 0.4935, 0.8376, 0.7478], ["Ti", 0.8669, 0.5649, 0.7863], ["Ti", 0.3361, 0.3437, 0.7222], ["O", 0.3029, 0.7959, 0.8188], ["Ti", 0.1507, 0.6602, 0.6679], ["O", 0.1489, 0.321, 0.7133], ["Ti", 0.9043, 0.0691, 0.8182], ["O", 0.591, 0.1411, 0.757], ["O", 0.8471, 0.1777, 0.7918], ["O", 0.3287, 0.3164, 0.9165], ["O", 0.472, 0.2767, 0.7966], ["O", 0.8767, 0.959, 0.7835], ["O", 0.1973, 0.565, 0.7601], ["O", 0.6279, 0.9987, 0.6919], ["O", 0.6537, 0.6439, 0.8604], ["O", 0.6451, 0.3365, 0.9617], ["O", 0.3837, 0.9769, 0.7135], ["Ba", 0.1754, 0.9788, 0.8103], ["O", 0.3938, 0.6502, 0.7918], ["O", 0.0175, 0.538, 0.9611], ["O", 0.8421, 0.8181, 0.7038], ["O", 0.9237, 0.6996, 0.7568], ["O", 0.6271, 0.3299, 0.6542], ["O", 0.493, 0.0425, 0.6481], ["O", 0.8095, 0.365, 0.9191], ["O", 0.0086, 0.9941, 0.9011], ["O", 0.5082, 0.5832, 0.6452], ["O", 0.7662, 0.3606, 0.8446], ["O", 0.6614, 0.7287, 0.7547], ["Ti", 0.6748, 0.186, 0.9353], ["O", 0.2211, 0.8467, 0.9609], ["Ti", 0.6478, 0.1551, 0.6682], ["Ti", 0.0883, 0.1808, 0.6821], ["O", 0.8312, 0.6482, 0.8172], ["O", 0.3815, 0.4104, 0.8438], ["O", 0.2013, 0.5347, 0.9148], ["O", 0.3708, 0.8358, 0.9184], ["O", 0.7282, 0.8802, 0.6497], ["Ti", 0.5001, 0.34, 0.939], ["Ba", 0.9901, 0.4297, 0.8752], ["Ba", 0.5526, 0.5595, 0.8061], ["O", 0.659, 0.8588, 0.962], ["O", 0.8299, 0.6387, 0.9587], ["O", 0.5076, 0.1818, 0.9176], ["O", 0.4699, 0.2873, 0.7304], ["O", 0.8056, 0.1553, 0.9594], ["O", 0.9102, 0.0854, 0.6908], ["Ti", 0.5953, 0.3708, 0.6936], ["O", 0.1435, 0.8092, 0.6505], ["O", 0.026, 0.5165, 0.6486], ["Ti", 0.7085, 0.9032, 0.769], ["O", 0.0906, 0.1765, 0.8163], ["Ti", 0.3061, 0.4666, 0.9357], ["Ti", 0.5423, 0.9993, 0.7277], ["Ti", 0.2118, 0.6092, 0.8035], ["O", 0.3179, 0.6653, 0.6545], ["O", 0.5522, 0.0836, 0.8297], ["O", 0.2224, 0.1475, 0.7026], ["O", 0.0379, 0.0002, 0.6532]]}, "structure_after_r2scan": {"lattice_angstrom": [[9.567, 5.524, 0.0], [-9.567, 5.524, 0.0], [0.0, 0.0, 45.896]], "sites_fractional": [["Ga", 0.9991, 0.4978, 0.6101], ["Ga", 0.1624, 0.8297, 0.6111], ["Ga", 0.0012, 0.9985, 0.6128], ["Ga", 0.1626, 0.3303, 0.6127], ["Ga", 0.3341, 0.664, 0.6124], ["Ga", 0.3326, 0.1656, 0.6049], ["Ga", 0.5011, 0.5067, 0.6093], ["Ga", 0.6722, 0.8333, 0.6115], ["Ga", 0.4996, 0.0003, 0.6102], ["Ga", 0.6635, 0.3325, 0.614], ["Ga", 0.835, 0.6667, 0.612], ["Ga", 0.8305, 0.1682, 0.6108], ["N", 0.1696, 0.6671, 0.5969], ["N", 0.3295, 0.997, 0.5969], ["N", 0.1656, 0.1654, 0.5974], ["N", 0.3274, 0.4964, 0.5973], ["N", 0.5017, 0.8316, 0.5986], ["N", 0.4995, 0.3358, 0.5981], ["N", 0.6726, 0.6695, 0.5961], ["N", 0.8384, 0.0044, 0.5976], ["N", 0.6636, 0.1695, 0.5964], ["N", 0.8297, 0.4966, 0.5983], ["N", 0.9999, 0.8341, 0.5969], ["N", 0.9998, 0.3317, 0.597], ["Ga", 0.1675, 0.6667, 0.5549], ["Ga", 0.3325, 0.9979, 0.554], ["Ga", 0.1644, 0.1664, 0.5545], ["Ga", 0.3314, 0.4995, 0.555], ["Ga", 0.5003, 0.8324, 0.5554], ["Ga", 0.5021, 0.3352, 0.5545], ["Ga", 0.6688, 0.6682, 0.5544], ["Ga", 0.8344, 0.001, 0.5552], ["Ga", 0.6669, 0.1679, 0.5547], ["Ga", 0.8325, 0.4995, 0.5555], ["Ga", 0.9996, 0.8335, 0.555], ["Ga", 0.0, 0.333, 0.5549], ["N", 0.0, 0.5, 0.5408], ["N", 0.1667, 0.8333, 0.5408], ["N", 0.0, 0.0, 0.5408], ["N", 0.1667, 0.3333, 0.5408], ["N", 0.3333, 0.6667, 0.5408], ["N", 0.3333, 0.1667, 0.5408], ["N", 0.5, 0.5, 0.5408], ["N", 0.6667, 0.8333, 0.5408], ["N", 0.5, 0.0, 0.5408], ["N", 0.6667, 0.3333, 0.5408], ["N", 0.8333, 0.6667, 0.5408], ["N", 0.8333, 0.1667, 0.5408], ["Ga", 0.0, 0.5, 0.4982], ["Ga", 0.1667, 0.8333, 0.4982], ["Ga", 0.0, 0.0, 0.4982], ["Ga", 0.1667, 0.3333, 0.4982], ["Ga", 0.3333, 0.6667, 0.4982], ["Ga", 0.3333, 0.1667, 0.4982], ["Ga", 0.5, 0.5, 0.4982], ["Ga", 0.6667, 0.8333, 0.4982], ["Ga", 0.5, 0.0, 0.4982], ["Ga", 0.6667, 0.3333, 0.4982], ["Ga", 0.8333, 0.6667, 0.4982], ["Ga", 0.8333, 0.1667, 0.4982], ["N", 0.1667, 0.6667, 0.4842], ["N", 0.3333, 1.0, 0.4842], ["N", 0.1667, 0.1667, 0.4842], ["N", 0.3333, 0.5, 0.4842], ["N", 0.5, 0.8333, 0.4842], ["N", 0.5, 0.3333, 0.4842], ["N", 0.6667, 0.6667, 0.4842], ["N", 0.8333, 1.0, 0.4842], ["N", 0.6667, 0.1667, 0.4842], ["N", 0.8333, 0.5, 0.4842], ["N", 0.0, 0.8333, 0.4842], ["N", 1.0, 0.3333, 0.4842], ["Ga", 0.1667, 0.6667, 0.4416], ["Ga", 0.3333, 1.0, 0.4416], ["Ga", 0.1667, 0.1667, 0.4416], ["Ga", 0.3333, 0.5, 0.4416], ["Ga", 0.5, 0.8333, 0.4416], ["Ga", 0.5, 0.3333, 0.4416], ["Ga", 0.6667, 0.6667, 0.4416], ["Ga", 0.8333, 1.0, 0.4416], ["Ga", 0.6667, 0.1667, 0.4416], ["Ga", 0.8333, 0.5, 0.4416], ["Ga", 0.0, 0.8333, 0.4416], ["Ga", 1.0, 0.3333, 0.4416], ["N", 0.0, 0.5, 0.4276], ["N", 0.1667, 0.8333, 0.4276], ["N", 0.0, 0.0, 0.4276], ["N", 0.1667, 0.3333, 0.4276], ["N", 0.3333, 0.6667, 0.4276], ["N", 0.3333, 0.1667, 0.4276], ["N", 0.5, 0.5, 0.4276], ["N", 0.6667, 0.8333, 0.4276], ["N", 0.5, 0.0, 0.4276], ["N", 0.6667, 0.3333, 0.4276], ["N", 0.8333, 0.6667, 0.4276], ["N", 0.8333, 0.1667, 0.4276], ["Ga", 0.0, 0.5, 0.385], ["Ga", 0.1667, 0.8333, 0.385], ["Ga", 0.0, 0.0, 0.385], ["Ga", 0.1667, 0.3333, 0.385], ["Ga", 0.3333, 0.6667, 0.385], ["Ga", 0.3333, 0.1667, 0.385], ["Ga", 0.5, 0.5, 0.385], ["Ga", 0.6667, 0.8333, 0.385], ["Ga", 0.5, 0.0, 0.385], ["Ga", 0.6667, 0.3333, 0.385], ["Ga", 0.8333, 0.6667, 0.385], ["Ga", 0.8333, 0.1667, 0.385], ["N", 0.1667, 0.6667, 0.371], ["N", 0.3333, 1.0, 0.371], ["N", 0.1667, 0.1667, 0.371], ["N", 0.3333, 0.5, 0.371], ["N", 0.5, 0.8333, 0.371], ["N", 0.5, 0.3333, 0.371], ["N", 0.6667, 0.6667, 0.371], ["N", 0.8333, 1.0, 0.371], ["N", 0.6667, 0.1667, 0.371], ["N", 0.8333, 0.5, 0.371], ["N", 0.0, 0.8333, 0.371], ["N", 1.0, 0.3333, 0.371], ["H", 0.3333, 1.0, 0.3488], ["H", 0.1667, 0.1667, 0.3488], ["H", 0.3333, 0.5, 0.3488], ["H", 0.5, 0.8333, 0.3488], ["H", 0.6667, 0.6667, 0.3488], ["H", 0.6667, 0.1667, 0.3488], ["H", 0.8333, 0.5, 0.3488], ["H", 0.0, 0.8333, 0.3488], ["H", 1.0, 0.3333, 0.3488], ["Ga", 0.0028, 0.5026, 0.0011], ["Ga", 0.1728, 0.8346, 1.0], ["Ga", 0.9946, 0.9996, 0.9981], ["Ga", 0.1674, 0.3337, 0.9995], ["Ga", 0.3339, 0.6643, 0.0016], ["Ga", 0.3331, 0.1649, 0.0009], ["Ga", 0.4974, 0.4979, 0.0008], ["Ga", 0.6653, 0.8349, 0.0013], ["Ga", 0.5036, 0.0039, 0.0005], ["Ga", 0.6647, 0.3332, 0.0019], ["Ga", 0.8341, 0.6647, 0.9984], ["Ga", 0.8322, 0.1664, 0.0001], ["N", 0.1686, 0.6677, 0.0148], ["N", 0.3355, 0.0009, 0.0149], ["N", 0.1642, 0.1645, 0.0128], ["N", 0.3328, 0.498, 0.0151], ["N", 0.4982, 0.8342, 0.0142], ["N", 0.4978, 0.3327, 0.015], ["N", 0.6675, 0.6663, 0.0128], ["N", 0.8323, 0.0011, 0.0149], ["N", 0.669, 0.169, 0.0149], ["N", 0.8343, 0.5002, 0.0143], ["N", 0.002, 0.8343, 0.0118], ["N", 0.0005, 0.3335, 0.0132], ["Ga", 0.1671, 0.6672, 0.0569], ["Ga", 0.3338, 0.0001, 0.0568], ["Ga", 0.166, 0.1661, 0.0559], ["Ga", 0.3331, 0.4994, 0.057], ["Ga", 0.4997, 0.8338, 0.0567], ["Ga", 0.4995, 0.3331, 0.057], ["Ga", 0.6671, 0.6665, 0.056], ["Ga", 0.8337, 0.0006, 0.0567], ["Ga", 0.6672, 0.1668, 0.0569], ["Ga", 0.8336, 0.5003, 0.0566], ["Ga", 0.0004, 0.8338, 0.0554], ["Ga", 1.0, 0.3331, 0.0562], ["N", 0.0, 0.5, 0.0705], ["N", 0.1667, 0.8333, 0.0705], ["N", 0.0, 0.0, 0.0705], ["N", 0.1667, 0.3333, 0.0705], ["N", 0.3333, 0.6667, 0.0705], ["N", 0.3333, 0.1667, 0.0705], ["N", 0.5, 0.5, 0.0705], ["N", 0.6667, 0.8333, 0.0705], ["N", 0.5, 0.0, 0.0705], ["N", 0.6667, 0.3333, 0.0705], ["N", 0.8333, 0.6667, 0.0705], ["N", 0.8333, 0.1667, 0.0705], ["Ga", 0.0, 0.5, 0.1132], ["Ga", 0.1667, 0.8333, 0.1132], ["Ga", 0.0, 0.0, 0.1132], ["Ga", 0.1667, 0.3333, 0.1132], ["Ga", 0.3333, 0.6667, 0.1132], ["Ga", 0.3333, 0.1667, 0.1132], ["Ga", 0.5, 0.5, 0.1132], ["Ga", 0.6667, 0.8333, 0.1132], ["Ga", 0.5, 0.0, 0.1132], ["Ga", 0.6667, 0.3333, 0.1132], ["Ga", 0.8333, 0.6667, 0.1132], ["Ga", 0.8333, 0.1667, 0.1132], ["N", 0.1667, 0.6667, 0.1271], ["N", 0.3333, 1.0, 0.1271], ["N", 0.1667, 0.1667, 0.1271], ["N", 0.3333, 0.5, 0.1271], ["N", 0.5, 0.8333, 0.1271], ["N", 0.5, 0.3333, 0.1271], ["N", 0.6667, 0.6667, 0.1271], ["N", 0.8333, 1.0, 0.1271], ["N", 0.6667, 0.1667, 0.1271], ["N", 0.8333, 0.5, 0.1271], ["N", 0.0, 0.8333, 0.1271], ["N", 1.0, 0.3333, 0.1271], ["Ga", 0.1667, 0.6667, 0.1698], ["Ga", 0.3333, 1.0, 0.1698], ["Ga", 0.1667, 0.1667, 0.1698], ["Ga", 0.3333, 0.5, 0.1698], ["Ga", 0.5, 0.8333, 0.1698], ["Ga", 0.5, 0.3333, 0.1698], ["Ga", 0.6667, 0.6667, 0.1698], ["Ga", 0.8333, 1.0, 0.1698], ["Ga", 0.6667, 0.1667, 0.1698], ["Ga", 0.8333, 0.5, 0.1698], ["Ga", 0.0, 0.8333, 0.1698], ["Ga", 1.0, 0.3333, 0.1698], ["N", 0.0, 0.5, 0.1837], ["N", 0.1667, 0.8333, 0.1837], ["N", 0.0, 0.0, 0.1837], ["N", 0.1667, 0.3333, 0.1837], ["N", 0.3333, 0.6667, 0.1837], ["N", 0.3333, 0.1667, 0.1837], ["N", 0.5, 0.5, 0.1837], ["N", 0.6667, 0.8333, 0.1837], ["N", 0.5, 0.0, 0.1837], ["N", 0.6667, 0.3333, 0.1837], ["N", 0.8333, 0.6667, 0.1837], ["N", 0.8333, 0.1667, 0.1837], ["Ga", 0.0, 0.5, 0.2264], ["Ga", 0.1667, 0.8333, 0.2264], ["Ga", 0.0, 0.0, 0.2264], ["Ga", 0.1667, 0.3333, 0.2264], ["Ga", 0.3333, 0.6667, 0.2264], ["Ga", 0.3333, 0.1667, 0.2264], ["Ga", 0.5, 0.5, 0.2264], ["Ga", 0.6667, 0.8333, 0.2264], ["Ga", 0.5, 0.0, 0.2264], ["Ga", 0.6667, 0.3333, 0.2264], ["Ga", 0.8333, 0.6667, 0.2264], ["Ga", 0.8333, 0.1667, 0.2264], ["N", 0.1667, 0.6667, 0.2403], ["N", 0.3333, 1.0, 0.2403], ["N", 0.1667, 0.1667, 0.2403], ["N", 0.3333, 0.5, 0.2403], ["N", 0.5, 0.8333, 0.2403], ["N", 0.5, 0.3333, 0.2403], ["N", 0.6667, 0.6667, 0.2403], ["N", 0.8333, 1.0, 0.2403], ["N", 0.6667, 0.1667, 0.2403], ["N", 0.8333, 0.5, 0.2403], ["N", 0.0, 0.8333, 0.2403], ["N", 1.0, 0.3333, 0.2403], ["H", 0.3333, 1.0, 0.2625], ["H", 0.1667, 0.1667, 0.2625], ["H", 0.3333, 0.5, 0.2625], ["H", 0.5, 0.8333, 0.2625], ["H", 0.6667, 0.6667, 0.2625], ["H", 0.6667, 0.1667, 0.2625], ["H", 0.8333, 0.5, 0.2625], ["H", 0.0, 0.8333, 0.2625], ["H", 1.0, 0.3333, 0.2625], ["O", 0.5729, 0.7279, 0.6974], ["O", 0.6431, 0.2264, 0.7045], ["O", 0.4036, 0.4591, 0.7544], ["Ti", 0.4063, 0.6331, 0.7507], ["O", 0.6689, 0.0392, 0.914], ["Ti", 0.2241, 0.6819, 0.9358], ["O", 0.4908, 0.6455, 0.9105], ["O", 0.7267, 0.8509, 0.9078], ["Ti", 0.3579, 0.0126, 0.9397], ["O", 0.9346, 0.3603, 0.7386], ["O", 0.346, 0.1522, 0.9606], ["O", 0.2418, 0.9894, 0.9083], ["Ti", 0.5414, 0.8363, 0.9033], ["O", 0.9491, 0.9985, 0.9594], ["Ti", 0.4951, 0.8915, 0.8284], ["O", 0.039, 0.5831, 0.7965], ["Ti", 0.5684, 0.2985, 0.7665], ["O", 0.6216, 0.4739, 0.9126], ["Ti", 0.059, 0.8479, 0.8967], ["O", 0.8609, 0.6821, 0.6513], ["Ti", 0.7733, 0.6615, 0.7348], ["O", 0.7496, 0.0462, 0.7428], ["O", 0.2504, 0.1502, 0.8603], ["O", 0.632, 0.899, 0.8048], ["O", 0.0581, 0.817, 0.8582], ["O", 0.3252, 0.635, 0.9619], ["O", 0.5162, 0.8383, 0.8647], ["Ti", 0.7978, 0.2214, 0.759], ["O", 0.2132, 0.0108, 0.7571], ["O", 0.5216, 0.0411, 0.961], ["O", 0.8761, 0.9014, 0.8389], ["O", 0.1503, 0.2947, 0.6519], ["O", 0.8043, 0.1894, 0.6492], ["O", 0.7601, 0.3436, 0.7863], ["Ti", 0.1161, 0.4637, 0.7259], ["Ti", 0.6635, 0.6537, 0.8999], ["Ti", 0.8983, 0.5469, 0.9368], ["O", 0.0882, 0.8412, 0.7039], ["O", 0.0574, 0.6751, 0.9146], ["O", 0.3203, 0.5468, 0.7127], ["Ti", 0.4398, 0.5945, 0.6776], ["O", 0.18, 0.3489, 0.9595], ["Ti", 0.2315, 0.9979, 0.7207], ["O", 0.8432, 0.1469, 0.8442], ["O", 0.1275, 0.2795, 0.8794], ["O", 0.7271, 0.5189, 0.7074], ["Ti", 0.7452, 0.2127, 0.8234], ["Ti", 0.7386, 0.9021, 0.6869], ["O", 0.4692, 0.4659, 0.9609], ["Ti", 0.8603, 0.7432, 0.8507], ["O", 0.4466, 0.4225, 0.6898], ["Ti", 0.2089, 0.3148, 0.8425], ["O", 0.684, 0.4974, 0.7644], ["O", 0.108, 0.5938, 0.7042], ["Ti", 0.1843, 0.1582, 0.8946], ["Ba", 0.53, 0.2973, 0.8642], ["O", 0.1727, 0.4632, 0.8285], ["O", 0.861, 0.7146, 0.8947], ["Ti", 0.7983, 0.9812, 0.9405], ["Ti", 0.9757, 0.8268, 0.6736], ["O", 0.4956, 0.8329, 0.7468], ["Ti", 0.8694, 0.5568, 0.7856], ["Ti", 0.3348, 0.3504, 0.7217], ["O", 0.3081, 0.7901, 0.8184], ["Ti", 0.154, 0.6546, 0.6672], ["O", 0.138, 0.3045, 0.7152], ["Ti", 0.9084, 0.061, 0.8172], ["O", 0.5909, 0.137, 0.7582], ["O", 0.8573, 0.1816, 0.7923], ["O", 0.337, 0.3166, 0.9165], ["O", 0.4695, 0.2685, 0.7971], ["O", 0.8752, 0.9538, 0.7824], ["O", 0.2068, 0.561, 0.7593], ["O", 0.6281, 0.9899, 0.6926], ["O", 0.6616, 0.6372, 0.8609], ["O", 0.6491, 0.3337, 0.9619], ["O", 0.3824, 0.9719, 0.714], ["Ba", 0.2127, 0.9924, 0.8107], ["O", 0.4009, 0.6465, 0.791], ["O", 0.0227, 0.5367, 0.9612], ["O", 0.8351, 0.8034, 0.7034], ["O", 0.9214, 0.6922, 0.7562], ["O", 0.6268, 0.3176, 0.6544], ["O", 0.4933, 0.0294, 0.6486], ["O", 0.8168, 0.3643, 0.9195], ["O", 0.021, 0.9934, 0.9], ["O", 0.5157, 0.5775, 0.6451], ["O", 0.775, 0.3519, 0.8455], ["O", 0.6559, 0.7204, 0.7543], ["Ti", 0.681, 0.1864, 0.9355], ["O", 0.227, 0.8457, 0.9609], ["Ti", 0.6479, 0.1455, 0.6683], ["Ti", 0.0867, 0.1731, 0.6822], ["O", 0.8341, 0.6353, 0.8174], ["O", 0.3872, 0.4087, 0.8435], ["O", 0.2097, 0.5338, 0.9147], ["O", 0.378, 0.8332, 0.9185], ["O", 0.7259, 0.8713, 0.6497], ["Ti", 0.5051, 0.3388, 0.9386], ["Ba", 0.9989, 0.4234, 0.8757], ["Ba", 0.5607, 0.5599, 0.8066], ["O", 0.6604, 0.8561, 0.9618], ["O", 0.8369, 0.6396, 0.9586], ["O", 0.5138, 0.1822, 0.9177], ["O", 0.4685, 0.2831, 0.73], ["O", 0.8096, 0.1551, 0.9596], ["O", 0.9091, 0.0705, 0.6918], ["Ti", 0.5928, 0.3589, 0.6943], ["O", 0.1452, 0.8046, 0.651], ["O", 0.023, 0.509, 0.6493], ["Ti", 0.7064, 0.8982, 0.7683], ["O", 0.0954, 0.1663, 0.8163], ["Ti", 0.3121, 0.4665, 0.9362], ["Ti", 0.543, 0.9988, 0.7277], ["Ti", 0.2161, 0.6035, 0.8023], ["O", 0.3188, 0.656, 0.654], ["O", 0.5517, 0.0779, 0.8302], ["O", 0.2271, 0.1487, 0.701], ["O", 0.0379, 0.9956, 0.653]]}, "definitions": "The barrier for holes is the channel's valence edge less the insulator's, and that for electrons is the insulator's conduction edge less the channel's. By our own rule, the glass's valence edge passes over one filled level for every 20 anions, which in oxides usually puts it 0.2 to 0.7 eV under the highest, and with nitrogen can put it further. Its conduction edge passes over up to as many empty levels that are spread over fewer than ten atoms.", "run_times": ["r²SCAN and HSE06 on the channel's crystal (4 atoms): 11 s on 16 vCPUs (Intel Xeon).", "melt, quench and vibrations of the glass with PET-MAD, 6 runs (104 atoms): 727 to 1,885 s each on 4 vCPUs (AMD EPYC, Intel Xeon).", "r²SCAN relaxation of the glass in the DFT code, 6 runs (104 atoms): 134 to 564 s each on 16 vCPUs (AMD EPYC, Intel Xeon).", "levels of the glass in the DFT code, once with HSE06 and twice with dielectric-dependent PBE0, 6 runs (104 atoms): 383 to 716 s each on 16 vCPUs (AMD EPYC, Intel Xeon).", "melt and quench of the insulator on the channel with PET-MAD, 10 runs (287 atoms): 811 to 1,988 s each on 16 vCPUs (AMD EPYC, Intel Xeon).", "r²SCAN relaxation of the stack in the DFT code, 10 runs (377 atoms): 428 to 2,160 s each on 16 vCPUs (AMD EPYC, Intel Xeon)."]}